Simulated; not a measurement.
{"molecule": "Mo(CF3)F5", "what": "The cross section and rate for the ionisation of pentafluoro(trifluoromethyl)molybdenum by electrons, with its polarisability, in the gas", "formula": "CF8Mo", "ligands": {"CF3": "trifluoromethyl"}, "about": "Each species is calculated as one molecule in vacuum, in its lowest form found. Molecules are chosen to fill series, and some have never been made.", "series": ["The ions of MoF5X, in the gas"], "method": {"structure": "The lowest form found of the neutral, a singlet, from starts that the learned potential OrbMol-v2 proposed. It was relaxed in ωB97X-D3(BJ), in PySCF.", "cross_section": "The binary-encounter-Bethe (BEB) model of Kim and Rudd (Phys. Rev. A 50, 3954), a formula with no fitted constant, on the binding and kinetic energies of Hartree–Fock orbitals from PySCF 2.15.1. Those are in def2-TZVP. The level with the largest share (99%) of the orbital that ωB97X-D3(BJ)'s ion lacks is moved to ωB97M-V's vertical ionisation energy, as is any that lies above that, and the others keep Hartree–Fock's energies, which are often too deep. The rates depend strongly on those levels, so they're rougher than the peak. It's the total over all the ions that a collision gives, but leaves out excitation followed by autoionisation. Orbitals of like energies are listed together. Atoms beyond Ne have that basis uncontracted, and SBKJC core potentials, after Huo and Kim (Chem. Phys. Lett. 319, 576). Ionisation from those cores is left out.", "on_G₀W₀'s_levels": "The same sum, on ωB97X-D3(BJ)'s orbitals in that basis, with their binding energies from PySCF's G₀W₀ (density-fitted, by analytic continuation), and with no level moved. Each estimates a band of the photoelectron spectrum, without spin–orbit coupling, though beyond about 20 eV a real band often breaks up into satellites. Levels that DFT puts deeper than 40 eV only keep DFT's energies, and are marked so. A level's make-up is Löwdin's, in the free atoms' orbitals.", "dipole_and_polarisability": "ωB97M-V without its VV10 term, in PySCF, with all electrons in x2c-TZVPPall and diffuse functions. The polarisability is the electronic part alone, from the dipole in small static fields."}, "checks_against_measurements": ["On 1 measured peak cross section of a transition metal's compound, BEB on Hartree–Fock's levels is off by 0.30 Å² (2.0%), but that is too few to judge. BEB on G₀W₀'s levels is off by 9.7%.", "The rates, and the cross sections away from the peak, aren't checked.", "On 23 measured first photoelectron bands of transition metals' compounds (mostly closed shells), G₀W₀ is off by a mean of 0.25 eV (2.6%) and at most 0.7 eV, which passes the limit of 5% that was set beforehand. Their deeper levels aren't checked.", "On 16 measured polarisabilities (of hydrides, halides, three metallocenes and OsO4), ωB97M-V is off by a mean of 0.31 Å³ (3.6%), which passes the limit of 6% that was set beforehand, as do its trends. It had no case like this one, so this counts as unchecked."], "vertical_ionisation_energy_eV": {"ωB97M-V": 12.12, "PBE0-D3(BJ)": 11.94, "r²SCAN-D4": 11.56, "B2GP-PLYP-D3(BJ)": 12.01}, "Hartree–Fock_orbitals_[binding_eV,kinetic_eV,electrons]": [[14.2, 72.0, 2, "moved to the ionisation energy"], [18.0, 92.3, 4], [18.5, 88.3, 6], [18.9, 90.4, 4], [19.4, 86.9, 10], [19.9, 81.0, 2], [20.5, 84.4, 4], [21.2, 75.9, 6], [22.0, 74.7, 4], [23.7, 69.3, 4], [23.8, 76.0, 2], [27.5, 80.7, 2], [43.6, 107.8, 6], [44.5, 105.2, 4], [45.8, 105.1, 4], [48.4, 91.7, 2], [59.3, 51.4, 6], [90.8, 33.6, 2], [314.8, 436.5, 2], [717.5, 1013.4, 16]], "BEB_cross_section_Å²": {"15 eV": 0.145, "20 eV": 0.589, "30 eV": 3.82, "50 eV": 8.1, "70 eV": 10.2, "100 eV": 11.4, "200 eV": 11.1, "500 eV": 7.6, "1000 eV": 4.92}, "its_peak": {"eV": 129, "Å²": 11.7}, "BEB_rate_coefficient_for_Maxwellian_electrons_m³_per_s": {"kT = 2 eV": {"value": 2.2e-17, "with_the_methods'_highest_and_lowest_ionisation_energies": [2.2e-17, 2.9e-17]}, "kT = 3 eV": {"value": 3.1e-16, "with_the_methods'_highest_and_lowest_ionisation_energies": [3.1e-16, 3.6e-16]}, "kT = 5 eV": {"value": 3.8e-15, "with_the_methods'_highest_and_lowest_ionisation_energies": [3.8e-15, 4.1e-15]}, "kT = 10 eV": {"value": 3.7e-14, "with_the_methods'_highest_and_lowest_ionisation_energies": [3.7e-14, 3.8e-14]}}, "on_G₀W₀'s_levels": {"G₀W₀_levels_[binding_eV,kinetic_eV,electrons,make-up]": [[12.3, 77.2, 2, "53% F 2p, 21% Mo 4d"], [14.9, 96.2, 2, "100% F 2p"], [15.3, 95.0, 2, "100% F 2p"], [15.8, 91.4, 10, "99% F 2p"], [16.4, 88.8, 6, "98% F 2p"], [16.6, 86.8, 4, "97% F 2p"], [17.0, 81.6, 2, "93% F 2p"], [17.6, 84.5, 4, "98% F 2p"], [18.2, 75.2, 6, "76% F 2p, 21% Mo 4d"], [18.9, 75.0, 4, "70% F 2p, 24% Mo 4d"], [20.5, 60.3, 2, "58% F 2p, 27% C 2p"], [21.0, 76.8, 4, "74% F 2p"], [24.1, 84.3, 2, "56% F 2p, 21% F 2s"], [37.0, 109.0, 8, "91% F 2s"], [37.9, 105.1, 2, "86% F 2s"], [38.9, 105.4, 4, "81% F 2s"], [40.5, 90.2, 2, "68% F 2s, 20% C 2s", "DFT's"], [52.0, 50.7, 6, "95% Mo 4p", "DFT's"], [79.1, 33.5, 2, "97% Mo 4s", "DFT's"], [287.4, 435.9, 2, "100% C 1s", "DFT's"], [675.5, 1012.8, 16, "100% F 1s", "DFT's"]], "BEB_cross_section_Å²": {"15 eV": 0.126, "20 eV": 1.73, "30 eV": 6.14, "50 eV": 11.1, "70 eV": 13.4, "100 eV": 14.6, "200 eV": 13.7, "500 eV": 9.18, "1000 eV": 5.88}, "its_peak": {"eV": 118, "Å²": 14.7}, "BEB_rate_coefficient_for_Maxwellian_electrons_m³_per_s": {"kT = 2 eV": 3.7e-17, "kT = 3 eV": 6e-16, "kT = 5 eV": 7e-15, "kT = 10 eV": 5.8e-14}, "agreement": "Its first level, at 12.31 eV, is 2% above ωB97M-V's vertical ionisation energy. Its peak is 26% above that on Hartree–Fock's levels, and its rate at kT = 3 eV is 93% above theirs."}, "in_ωB97M-V": {"dipole_moment_D": 0.09, "mean_polarisability_Å³": 9.66}, "atoms_in_ωB97X-D3(BJ)_Å": "Mo 0.000 0.000 0.000; F 1.588 -1.591 -1.975; C 1.536 -1.429 -0.664; F 1.273 -2.609 -0.095; F 2.720 -0.979 -0.238; F 0.722 0.858 -1.447; F 0.138 1.686 0.691; F 0.803 -0.589 1.516; F -1.592 -0.257 0.859; F -0.891 -0.936 -1.296", "run_times": ["ωB97X-D3(BJ) relaxations of a neutral species, with its vibrations, and its single points in four functionals and with spin–orbit coupling, and its ions at that structure, its Hartree–Fock orbitals and its dipole in small fields, in PySCF (10 atoms): 1,131 s on 8 vCPUs (Intel Xeon).", "ωB97X-D3(BJ) single points of a neutral and its cation, with the neutral's Hartree–Fock orbitals and G0W0 levels, in PySCF (10 atoms): 150 s on 8 vCPUs (Intel Xeon)."]}